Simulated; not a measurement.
{"formula": "C12H8Br2N4Ni", "space_group": "Fdd2", "property": "effective masses", "method": {"name": "r²SCAN+rVV10 without spin–orbit coupling or phonons, as the bare bands' conductivity masses, averaged over each edge's carriers at 300 K", "program": "The DFT code and BoltzTraP2 26.3.1", "known_error": "We have no test on magnets or on bands as narrow as its electrons', whose masses depend strongly on the functional, and whose real carriers often hop as small polarons."}, "notes": ["A carrier's mass is the harmonic mean over directions.", "The distance to the next band is the least at one k-point, among the states within 0.1 eV of the edge.", "A density-of-states mass is that of one band with both spins which would hold as many carriers.", "The moments are held in their order, which a real crystal may have lost at 300 K. Another order, even of nearly the same energy, can halve or double a heavy mass.", "Values are capped at 50 mₑ. A heavier mass is only rough, and the interpolation's noise can make it far too light.", "Coordinates of k are in the reciprocal axes of the conventional cell.", "The remaining notes are on the crystal's structure and ground state.", "Without a U, the gap in r²SCAN+rVV10 of a compound with moments on an open d shell can be several times too narrow.", "r²SCAN+rVV10 can choose the wrong magnetic order, or give one to a crystal that really has none."], "caution": "Some of these results are doubtful; see the notes after them.", "structure": {"cell": {"a": 26.515, "b": 26.854, "c": 3.687}, "sites": [["Ni", "8a", 0, 0, 0], ["C", "16b", 0.0036, 0.1104, 0.0337], ["C", "16b", 0.0129, 0.3411, 0.6014], ["C", "16b", 0.0239, 0.1972, 0.1347], ["C", "16b", 0.0645, 0.332, 0.6448], ["C", "16b", 0.0777, 0.4192, 0.545], ["C", "16b", 0.0969, 0.3721, 0.6115], ["N", "16b", 0.0281, 0.428, 0.5119], ["N", "16b", 0.055, 0.2271, 0.1656], ["H", "16b", 0.0432, 0.102, 0.999], ["H", "16b", 0.0782, 0.2948, 0.7021], ["H", "16b", 0.1023, 0.4512, 0.5197], ["H", "16b", 0.1129, 0.1167, 0.3921], ["Br", "16b", 0.0627, 0.0232, 0.5086]], "relaxed_in": "r²SCAN+rVV10", "starting_structure": "a measured one from the Crystallography Open Database"}, "values": {"electron_mass_mₑ": 3.4, "electron_masses_by_direction_mₑ": {"along c": 1.2, "along a": "over 50", "along b": "over 50"}, "electron_density_of_states_mass_mₑ": 6.8, "effective_density_of_conduction_states_at_300_K_per_cm3": 4.5e+20, "conduction_bottom_at": "near k = (0, 0.04, 0.23)", "distance_to_the_next_conduction_band_of_its_spin_eV": 0.0, "distance_to_the_conduction_bottom_of_the_other_spin_eV": 0.07, "hole_mass_mₑ": 1.2, "hole_masses_by_direction_mₑ": {"along c": 0.4, "along b": "over 50", "along a": "over 50"}, "hole_density_of_states_mass_mₑ": 2.6, "effective_density_of_valence_states_at_300_K_per_cm3": 1.1e+20, "valence_top_at": "Γ", "distance_to_the_next_valence_band_of_its_spin_eV": 0.0, "distance_to_the_valence_top_of_the_other_spin_eV": 0.5}, "ground_state": {"method": "r²SCAN+rVV10", "program": "dft", "energy_above_hull_meV_per_atom": 276, "magnetic_order": "ferromagnetic", "kind_of_order_is_decided_in_this_method": false}, "notes_on_the_results": {"notes": ["The conduction band comes within 0.02 eV of its bottom at a point near k = (0.92, 0.9, 0.23) too.", "Electrons, whose edge lies at a point near k = (0, 0.04, 0.23): 1.16 mₑ along c, 200 along a and 220 along b, with a harmonic mean of 3.45. Their band comes within 0.02 eV of that edge at a point near k = (0.92, 0.9, 0.23). Their density-of-states mass, that of one band with both spins which would hold as many carriers as all their valleys do, is 6.83 mₑ. At the edge's own wavevector, the next band of its spin lies 0.02 eV higher. Among the states within 0.1 eV of the edge, that vertical distance falls to zero. The other spin's edge lies about 0.07 eV higher.", "Holes, whose edge lies at Γ: 0.40 mₑ along c, 120 along b and 150 along a, with a harmonic mean of 1.18. Their density-of-states mass, that of one band with both spins which would hold as many carriers as all their valleys do, is 2.61 mₑ. At the edge's own wavevector, the next band of its spin lies 0.02 eV lower. Among the states within 0.1 eV of the edge, that vertical distance falls to zero. The other spin's edge lies about 0.50 eV lower.", "HSE06 puts the conduction bottom near k = (0.45, 0.08, 0.49), so the electrons' masses may differ from these.", "The remaining notes are on the crystal's structure and ground state.", "The crystal's relaxation began in space group Cc with 54 atoms in the primitive cell, and ended within 0.03 Å of the higher symmetry of space group Fdd2.", "The magnetic order is undecided, since the lowest states are too close to rank with confidence."]}, "run_times": {"this_property": ["r²SCAN+rVV10 single point with band energies, 6 runs (54 atoms, 80 k-points, spin-polarised): from 68 s (bands at 1 k-point) to 4.8 min (bands at 320 k-points) on 16 vCPUs (AMD EPYC), summing to 20 min.", "BoltzTraP2, band interpolation and Boltzmann transport (54 atoms, 17 bands, 520 irreducible k-points): 8 s on 4 vCPUs (Intel Xeon).", "Together these used 5.3 vCPU-hours."]}}